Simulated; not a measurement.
{"formula": "CrNiB", "space_group": "C2/m", "property": "altermagnetism and spin splitting", "method": {"name": "r²SCAN", "program": "dft", "known_error": "Its classing of a given order agreed with a second analysis for all 137 antiferromagnets in our tests, so it is as sure as the calculated order and structure."}, "notes": ["The remaining notes are on the crystal's structure and ground state.", "r²SCAN puts the magnetic metals Cr, Fe and Co too low in energy beside many of their compounds, so one that has been made can seem unstable, most of all where that element is among its competing phases.", "r²SCAN can give a metal moments that are too large, or that the real one lacks, and can choose the wrong order."], "structure": {"cell": {"a": 8.071, "b": 2.996, "c": 5.728, "beta": 126.15}, "sites": [["Cr", "4i", 0.0822, 0, 0.3437], ["Ni", "4i", 0.3163, 0, 0.9053], ["B", "4i", 0.3741, 0, 0.3366]], "relaxed_in": "r²SCAN", "starting_structure": "a calculated one from the Alexandria database"}, "values": {"is_altermagnet": false, "largest_spin_moment_within_a_sphere_μB": 1.91}, "ground_state": {"method": "r²SCAN", "program": "dft", "energy_above_hull_meV_per_atom": 31, "magnetic_order": "antiferromagnetic"}, "notes_on_the_results": {"notes": ["In the calculated order, spins are opposed in all of the Cr–Cr pairs at 2.66 Å and in all at 2.79 Å. The real crystal's pattern can be another.", "It isn't an altermagnet, since an inversion takes one spin's atoms to the other's, which makes the two spins' bands the same at every k-point. None of the orders that were searched is one."]}}